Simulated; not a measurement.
{"formula": "K4PbF6", "space_group": "R-3c", "property": "shifts of the vibrations at Γ with pressure", "method": {"name": "harmonic modes at Γ, from force constants by perturbation theory in r²SCAN, in cells with 2% less and more volume, with the shape and atoms relaxed", "program": "The DFT code, with our own scripts for the modes and their slopes", "known_error": "In our tests on 14 insulators without moments, half of 62 measured slopes, all under 10 cm⁻¹ per GPa, were met within 0.4, and nine in ten within 1.1."}, "notes": ["A Grüneisen parameter is −d ln ν/d ln V, and a slope is that times the frequency over the bulk modulus, both at zero pressure and 0 K.", "A line whose frequency is imaginary or zero is given no shift.", "Under 50 cm⁻¹ neither a Grüneisen parameter nor a slope counts as a value, since a small error in the forces can change them much.", "In our tests, two codes' Grüneisen parameters differed by up to 0.15 for lines above 170 cm⁻¹, and mostly by up to 0.4 for those from 90 to 150, and none under 90 was compared. For a line near 90 cm⁻¹ that pressure softens fast, they were −5.9 and −4.4.", "Polar modes are taken at their transverse frequencies.", "A negative frequency is an imaginary one.", "Wavevectors q are in the reciprocal axes of the conventional cell.", "The vibrations are calculated without spin–orbit coupling, which can shift them with such heavy atoms.", "The remaining notes are on the crystal's structure and ground state.", "Without spin–orbit coupling, the gap in r²SCAN of a halide of Tl or Pb is typically about 10% too narrow.", "With spin–orbit coupling a gap in r²SCAN is usually too narrow, so it needn't be nearer the real one than the gap without."], "caution": "Some of these results are doubtful; see the notes after them.", "values": {"highest_mode_slope_cm-1_per_GPa": 9.7, "highest_mode_gruneisen_parameter": 0.67, "least_gruneisen_parameter_of_modes_from_50_cm-1": 0.4, "modes": [{"frequency_cm-1": -9, "symmetry": "A2u", "allowed_in": "infrared", "gruneisen_parameter": null, "slope_cm-1_per_GPa": null, "kinetic_energy_and_motion": "F 84%"}, {"frequency_cm-1": 5, "symmetry": "Eu", "allowed_in": "infrared", "gruneisen_parameter": null, "slope_cm-1_per_GPa": null, "kinetic_energy_and_motion": "F 42%, K 29%, Pb 29%"}, {"frequency_cm-1": 23, "symmetry": "Eu", "allowed_in": "infrared", "gruneisen_parameter": null, "slope_cm-1_per_GPa": null, "kinetic_energy_and_motion": "F 57%, Pb 37%"}, {"frequency_cm-1": 42, "symmetry": "Eg", "allowed_in": "Raman", "gruneisen_parameter": null, "slope_cm-1_per_GPa": null, "kinetic_energy_and_motion": "K 55%, F 45%"}, {"frequency_cm-1": 45, "symmetry": "A1u", "allowed_in": "neither Raman nor infrared", "gruneisen_parameter": null, "slope_cm-1_per_GPa": null, "kinetic_energy_and_motion": "F 45%, Pb 35%, K 19%"}, {"frequency_cm-1": 75, "symmetry": "A2u", "allowed_in": "infrared", "gruneisen_parameter": 2.6, "slope_cm-1_per_GPa": 7.7, "kinetic_energy_and_motion": "K 59%, F 35%"}, {"frequency_cm-1": 76, "symmetry": "Eu", "allowed_in": "infrared", "gruneisen_parameter": 2.8, "slope_cm-1_per_GPa": 8.3, "kinetic_energy_and_motion": "K 62%, F 36%"}, {"frequency_cm-1": 80, "symmetry": "A2g", "allowed_in": "neither Raman nor infrared", "gruneisen_parameter": 3.6, "slope_cm-1_per_GPa": 11.5, "kinetic_energy_and_motion": "F 78%, K 22%; stretches K–F"}, {"frequency_cm-1": 84, "symmetry": "A1g", "allowed_in": "Raman", "gruneisen_parameter": 4.1, "slope_cm-1_per_GPa": 13.6, "kinetic_energy_and_motion": "F 57%, K 43%; stretches K–F"}, {"frequency_cm-1": 88, "symmetry": "Eg", "allowed_in": "Raman", "gruneisen_parameter": 1.8, "slope_cm-1_per_GPa": 6.1, "kinetic_energy_and_motion": "K 60%, F 40%"}, {"frequency_cm-1": 93, "symmetry": "Eu", "allowed_in": "infrared", "gruneisen_parameter": 1.8, "slope_cm-1_per_GPa": 6.4, "kinetic_energy_and_motion": "K 39%, Pb 31%, F 30%"}, {"frequency_cm-1": 97, "symmetry": "A2g", "allowed_in": "neither Raman nor infrared", "gruneisen_parameter": 1.8, "slope_cm-1_per_GPa": 6.8, "kinetic_energy_and_motion": "K 66%, F 34%"}, {"frequency_cm-1": 100, "symmetry": "A1u", "allowed_in": "neither Raman nor infrared", "gruneisen_parameter": 1.3, "slope_cm-1_per_GPa": 5.2, "kinetic_energy_and_motion": "F 51%, Pb 48%"}, {"frequency_cm-1": 101, "symmetry": "A2u", "allowed_in": "infrared", "gruneisen_parameter": 1.2, "slope_cm-1_per_GPa": 4.8, "kinetic_energy_and_motion": "F 47%, K 30%, Pb 23%"}, {"frequency_cm-1": 107, "symmetry": "Eu", "allowed_in": "infrared", "gruneisen_parameter": 1.4, "slope_cm-1_per_GPa": 5.8, "kinetic_energy_and_motion": "F 53%, K 36%"}, {"frequency_cm-1": 109, "symmetry": "Eg", "allowed_in": "Raman", "gruneisen_parameter": 3.0, "slope_cm-1_per_GPa": 13.0, "kinetic_energy_and_motion": "K 82%, F 18%; stretches K–F"}, {"frequency_cm-1": 116, "symmetry": "A2u", "allowed_in": "infrared", "gruneisen_parameter": 2.0, "slope_cm-1_per_GPa": 9.1, "kinetic_energy_and_motion": "K 74%, F 17%"}, {"frequency_cm-1": 117, "symmetry": "A1g", "allowed_in": "Raman", "gruneisen_parameter": 1.1, "slope_cm-1_per_GPa": 4.9, "kinetic_energy_and_motion": "K 56%, F 44%"}, {"frequency_cm-1": 126, "symmetry": "Eg", "allowed_in": "Raman", "gruneisen_parameter": 1.6, "slope_cm-1_per_GPa": 8.0, "kinetic_energy_and_motion": "F 62%, K 38%; stretches K–F"}, {"frequency_cm-1": 127, "symmetry": "Eu", "allowed_in": "infrared", "gruneisen_parameter": 1.3, "slope_cm-1_per_GPa": 6.5, "kinetic_energy_and_motion": "F 54%, K 37%"}, {"frequency_cm-1": 130, "symmetry": "Eu", "allowed_in": "infrared", "gruneisen_parameter": 2.5, "slope_cm-1_per_GPa": 12.6, "kinetic_energy_and_motion": "K 67%, F 17%, Pb 16%"}, {"frequency_cm-1": 130, "symmetry": "A2g", "allowed_in": "neither Raman nor infrared", "gruneisen_parameter": 0.4, "slope_cm-1_per_GPa": 1.9, "kinetic_energy_and_motion": "F 53%, K 47%"}, {"frequency_cm-1": 131, "symmetry": "Eg", "allowed_in": "Raman", "gruneisen_parameter": 2.0, "slope_cm-1_per_GPa": 10.5, "kinetic_energy_and_motion": "K 68%, F 32%; stretches K–F"}, {"frequency_cm-1": 136, "symmetry": "A2g", "allowed_in": "neither Raman nor infrared", "gruneisen_parameter": 2.2, "slope_cm-1_per_GPa": 11.9, "kinetic_energy_and_motion": "K 82%, F 18%; stretches K–F"}, {"frequency_cm-1": 138, "symmetry": "A1u", "allowed_in": "neither Raman nor infrared", "gruneisen_parameter": 1.4, "slope_cm-1_per_GPa": 7.9, "kinetic_energy_and_motion": "K 71%, F 26%"}, {"frequency_cm-1": 143, "symmetry": "Eg", "allowed_in": "Raman", "gruneisen_parameter": 1.2, "slope_cm-1_per_GPa": 6.8, "kinetic_energy_and_motion": "F 79%, K 21%"}, {"frequency_cm-1": 148, "symmetry": "Eu", "allowed_in": "infrared", "gruneisen_parameter": 0.8, "slope_cm-1_per_GPa": 4.9, "kinetic_energy_and_motion": "K 56%, F 43%"}, {"frequency_cm-1": 165, "symmetry": "Eu", "allowed_in": "infrared", "gruneisen_parameter": 1.3, "slope_cm-1_per_GPa": 8.5, "kinetic_energy_and_motion": "F 77%, K 22%; stretches K–F"}, {"frequency_cm-1": 170, "symmetry": "Eg", "allowed_in": "Raman", "gruneisen_parameter": 1.2, "slope_cm-1_per_GPa": 8.1, "kinetic_energy_and_motion": "K 58%, F 42%; stretches K–F"}, {"frequency_cm-1": 179, "symmetry": "Eg", "allowed_in": "Raman", "gruneisen_parameter": 0.83, "slope_cm-1_per_GPa": 5.8, "kinetic_energy_and_motion": "F 84%, K 16%"}, {"frequency_cm-1": 189, "symmetry": "A2u", "allowed_in": "infrared", "gruneisen_parameter": 1.57, "slope_cm-1_per_GPa": 11.8, "kinetic_energy_and_motion": "F 61%, K 38%; stretches K–F"}, {"frequency_cm-1": 198, "symmetry": "A1g", "allowed_in": "Raman", "gruneisen_parameter": 1.12, "slope_cm-1_per_GPa": 8.8, "kinetic_energy_and_motion": "F 100%; stretches K–F"}, {"frequency_cm-1": 204, "symmetry": "A1u", "allowed_in": "neither Raman nor infrared", "gruneisen_parameter": 1.08, "slope_cm-1_per_GPa": 8.7, "kinetic_energy_and_motion": "F 90%; stretches K–F"}, {"frequency_cm-1": 211, "symmetry": "Eu", "allowed_in": "infrared", "gruneisen_parameter": 1.22, "slope_cm-1_per_GPa": 10.2, "kinetic_energy_and_motion": "F 83%"}, {"frequency_cm-1": 217, "symmetry": "A2g", "allowed_in": "neither Raman nor infrared", "gruneisen_parameter": 1.18, "slope_cm-1_per_GPa": 10.1, "kinetic_energy_and_motion": "K 82%, F 18%; stretches K–F"}, {"frequency_cm-1": 231, "symmetry": "A2u", "allowed_in": "infrared", "gruneisen_parameter": 1.14, "slope_cm-1_per_GPa": 10.5, "kinetic_energy_and_motion": "K 53%, F 32%"}, {"frequency_cm-1": 235, "symmetry": "A1u", "allowed_in": "neither Raman nor infrared", "gruneisen_parameter": 1.05, "slope_cm-1_per_GPa": 9.8, "kinetic_energy_and_motion": "F 87%"}, {"frequency_cm-1": 261, "symmetry": "Eu", "allowed_in": "infrared", "gruneisen_parameter": 1.17, "slope_cm-1_per_GPa": 12.1, "kinetic_energy_and_motion": "F 83%"}, {"frequency_cm-1": 293, "symmetry": "Eg", "allowed_in": "Raman", "gruneisen_parameter": 0.93, "slope_cm-1_per_GPa": 10.8, "kinetic_energy_and_motion": "F 100%"}, {"frequency_cm-1": 313, "symmetry": "Eg", "allowed_in": "Raman", "gruneisen_parameter": 0.8, "slope_cm-1_per_GPa": 9.9, "kinetic_energy_and_motion": "F 98%"}, {"frequency_cm-1": 364, "symmetry": "A2g", "allowed_in": "neither Raman nor infrared", "gruneisen_parameter": 0.63, "slope_cm-1_per_GPa": 9.0, "kinetic_energy_and_motion": "F 99%"}, {"frequency_cm-1": 366, "symmetry": "A1g", "allowed_in": "Raman", "gruneisen_parameter": 0.67, "slope_cm-1_per_GPa": 9.7, "kinetic_energy_and_motion": "F 100%"}], "bulk_modulus_GPa": 25, "percent_change_of_axes_for_1_percent_of_volume": {"a": 0.41, "c": 0.17}}, "structure": {"cell": {"a": 10.589, "c": 13.118}, "sites": [["K", "6a", 0, 0, 0.25], ["K", "18e", 0.3578, 0, 0.25], ["Pb", "6b", 0, 0, 0], ["F", "36f", 0.0301, 0.1955, 0.3897]], "relaxed_in": "r²SCAN", "starting_structure": "a calculated one from the Materials Cloud three-dimensional crystals database, as copied in the data set Massive Atomic Diversity"}, "ground_state": {"method": "r²SCAN", "program": "dft", "energy_above_hull_meV_per_atom": 57, "magnetic_order": "none"}, "notes_on_the_results": {"notes": ["The line at 5 cm⁻¹ would turn imaginary within the range of volume, so its slope holds only close to the relaxed crystal.", "The lowest frequency is too near zero to tell whether the crystal would distort, since for such a vibration a real one under 31 cm⁻¹ can't be told from an imaginary one.", "Its harmonic spectrum, by frozen waves, leaves it unsettled whether any mode is imaginary. The lowest came out at 9i cm⁻¹ at q = (0, 0, 3/4)."]}, "run_times": {"this_property": ["r²SCAN relaxation in a fixed cell, 5 runs (22 atoms, 108 k-points): from 8 s (1 step) to 15 s (4 steps) on 16 vCPUs (AMD EPYC), summing to 60 s.", "r²SCAN DFPT Γ-point phonons with their ground state, 3 runs (22 atoms, 3×3×3 k-mesh): 36 to 42 s each on 16 vCPUs (Intel Xeon), summing to 1.9 min.", "Together these used 47 vCPU-minutes."]}}